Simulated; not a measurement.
{"series": "On surfaces of ZnF₂, SiCl₂(CH₃)₂ hands one Cl to a metal atom, and leaves with one of the surface's halogen atoms", "what_changes": "the face or the site", "about": "These values are gathered from the members' own records, and the series may have further members that aren't given here. A pair of members is compared in the methods that have both. The methods disagree on it if two put it in opposite orders, each by more than any stated margin, and it's otherwise too close to tell if one is within that margin. Signs are counted likewise. A percentage is null where the mean size is within the margin. Agreement between methods doesn't show that they're right.", "quantities": [{"quantity": "the barrier from the lowest earlier minimum on the surface to the saddle, in eV", "methods_and_checks": ["A model of a step in thermal atomic layer etching. Materials and reagents are varied systematically, so this pair needn't be a known or workable etch. A star marks what is bound to the surface. Each gas is the one written molecule, though some would condense or form dimers, as those of Al and Ga do strongly. Plane-wave PAW DFT on slabs in the DFT code, with no zero-point terms. A learned potential proposed the structures, r²SCAN+rVV10 converged them, and any other method is a single point on those. This sort missed our check against the temperatures at which chlorosilanes begin to exchange Cl for F on fluoride powders, which tests only an order. Over 14 cases, the path's highest point over the free reagent in r²SCAN+rVV10 put 16 of 22 like pairs (73%) in the measured order, where the mark was 75% and chance gives 50%. No other reagent or sort of surface was tested. Si(CH₃)₄, which doesn't react, lay above SiCl₄ on 5 of the 5 fluorides that have both values, where the mark was 5 of 6. No single step's measured barrier was found. RPBE has no dispersion term, so can put a state that dispersion binds, as it does a large adsorbed molecule, far too high. The methods' agreement is therefore also counted without it. A search with twice the effort and another seed led DFT to a highest saddle or a product over 0.1 eV lower in 8 of 28 repeated cases (by up to 1.19 eV), and to another sort of outcome in 3. On bare oxides alone, it found a lower one in 4 of 7. "], "members": [{"member": "ZnF₂(110)", "note": "F* + SiCl₂(CH₃)₂ → Cl* + SiFCl(CH₃)₂. Si goes to a bridging F that isn't bonded to that Zn atom.", "r²SCAN+rVV10": 0.89, "HSE06-D3(BJ)": 0.87, "rev-vdW-DF2": 0.81, "RPBE": 0.86, "ωB97M-V": 0.83}, {"member": "ZnF₂(110) with one added ZnF₂ unit", "note": "F* + SiCl₂(CH₃)₂ → Cl* + SiFCl(CH₃)₂. Si goes to a bridging F of the same Zn atom. In r²SCAN+rVV10 this path's own products lie 0.4 eV above the saddle. Its own record lists a doubt.", "r²SCAN+rVV10": 0.17, "HSE06-D3(BJ)": 0.24, "rev-vdW-DF2": 0.24, "RPBE": 0.75, "ωB97M-V": 0.18}], "agreement": {"margin": 0.03, "all methods but RPBE": {"on_each_member's_sign": {"agree": 2, "disagree": 0}, "on_each_pair's_order": {"agree": 1, "disagree": 0}}, "all methods": {"on_each_member's_sign": {"agree": 2, "disagree": 0}, "on_each_pair's_order": {"agree": 1, "disagree": 0}}, "HSE06-D3(BJ) against r²SCAN+rVV10": {"on_each_member's_sign": {"agree": 2, "disagree": 0}, "on_each_pair's_order": {"agree": 1, "disagree": 0}, "mean_difference": 0.025, "mean_absolute_difference_as_percent_of_the_mean_size": 8.5, "mean_absolute_difference_in_changes_between_members_as_percent_of_their_mean_size": 12.5}, "rev-vdW-DF2 against r²SCAN+rVV10": {"on_each_member's_sign": {"agree": 2, "disagree": 0}, "on_each_pair's_order": {"agree": 1, "disagree": 0}, "mean_difference": -0.005, "mean_absolute_difference_as_percent_of_the_mean_size": 14.2, "mean_absolute_difference_in_changes_between_members_as_percent_of_their_mean_size": 20.8}, "ωB97M-V against r²SCAN+rVV10": {"on_each_member's_sign": {"agree": 2, "disagree": 0}, "on_each_pair's_order": {"agree": 1, "disagree": 0}, "mean_difference": -0.025, "mean_absolute_difference_as_percent_of_the_mean_size": 6.6, "mean_absolute_difference_in_changes_between_members_as_percent_of_their_mean_size": 9.7}, "RPBE against r²SCAN+rVV10": {"on_each_member's_sign": {"agree": 2, "disagree": 0}, "on_each_pair's_order": {"agree": 1, "disagree": 0}, "mean_difference": 0.275, "mean_absolute_difference_as_percent_of_the_mean_size": 57.5, "mean_absolute_difference_in_changes_between_members_as_percent_of_their_mean_size": 84.7}}}, {"quantity": "the saddle's energy from the gas, in eV", "methods_and_checks": ["A model of a step in thermal atomic layer etching. Materials and reagents are varied systematically, so this pair needn't be a known or workable etch. A star marks what is bound to the surface. Each gas is the one written molecule, though some would condense or form dimers, as those of Al and Ga do strongly. Plane-wave PAW DFT on slabs in the DFT code, with no zero-point terms. A learned potential proposed the structures, r²SCAN+rVV10 converged them, and any other method is a single point on those. This sort missed our check against the temperatures at which chlorosilanes begin to exchange Cl for F on fluoride powders, which tests only an order. Over 14 cases, the path's highest point over the free reagent in r²SCAN+rVV10 put 16 of 22 like pairs (73%) in the measured order, where the mark was 75% and chance gives 50%. No other reagent or sort of surface was tested. Si(CH₃)₄, which doesn't react, lay above SiCl₄ on 5 of the 5 fluorides that have both values, where the mark was 5 of 6. No single step's measured barrier was found. RPBE has no dispersion term, so can put a state that dispersion binds, as it does a large adsorbed molecule, far too high. The methods' agreement is therefore also counted without it. A search with twice the effort and another seed led DFT to a highest saddle or a product over 0.1 eV lower in 8 of 28 repeated cases (by up to 1.19 eV), and to another sort of outcome in 3. On bare oxides alone, it found a lower one in 4 of 7. "], "members": [{"member": "ZnF₂(110)", "note": "F* + SiCl₂(CH₃)₂ → Cl* + SiFCl(CH₃)₂. Si goes to a bridging F that isn't bonded to that Zn atom.", "r²SCAN+rVV10": -0.26, "HSE06-D3(BJ)": -0.18, "rev-vdW-DF2": -0.1, "RPBE": 0.99, "ωB97M-V": -0.23}, {"member": "ZnF₂(110) with one added ZnF₂ unit", "note": "F* + SiCl₂(CH₃)₂ → Cl* + SiFCl(CH₃)₂. Si goes to a bridging F of the same Zn atom. In r²SCAN+rVV10 this path's own products lie 0.4 eV above the saddle. Its own record lists a doubt.", "r²SCAN+rVV10": -0.88, "HSE06-D3(BJ)": -0.79, "rev-vdW-DF2": -0.7, "RPBE": 0.33, "ωB97M-V": -0.82}], "agreement": {"margin": 0.03, "all methods but RPBE": {"on_each_member's_sign": {"agree": 2, "disagree": 0}, "on_each_pair's_order": {"agree": 1, "disagree": 0}}, "all methods": {"on_each_member's_sign": {"agree": 0, "disagree": 2}, "on_each_pair's_order": {"agree": 1, "disagree": 0}}, "HSE06-D3(BJ) against r²SCAN+rVV10": {"on_each_member's_sign": {"agree": 2, "disagree": 0}, "on_each_pair's_order": {"agree": 1, "disagree": 0}, "mean_difference": 0.085, "mean_absolute_difference_as_percent_of_the_mean_size": 14.9, "mean_absolute_difference_in_changes_between_members_as_percent_of_their_mean_size": 1.6}, "rev-vdW-DF2 against r²SCAN+rVV10": {"on_each_member's_sign": {"agree": 2, "disagree": 0}, "on_each_pair's_order": {"agree": 1, "disagree": 0}, "mean_difference": 0.17, "mean_absolute_difference_as_percent_of_the_mean_size": 29.8, "mean_absolute_difference_in_changes_between_members_as_percent_of_their_mean_size": 3.2}, "ωB97M-V against r²SCAN+rVV10": {"on_each_member's_sign": {"agree": 2, "disagree": 0}, "on_each_pair's_order": {"agree": 1, "disagree": 0}, "mean_difference": 0.045, "mean_absolute_difference_as_percent_of_the_mean_size": 7.9, "mean_absolute_difference_in_changes_between_members_as_percent_of_their_mean_size": 4.8}, "RPBE against r²SCAN+rVV10": {"on_each_member's_sign": {"agree": 0, "disagree": 2}, "on_each_pair's_order": {"agree": 1, "disagree": 0}, "mean_difference": 1.23, "mean_absolute_difference_as_percent_of_the_mean_size": 215.8, "mean_absolute_difference_in_changes_between_members_as_percent_of_their_mean_size": 6.5}}}, {"quantity": "the adsorption energy, in eV", "methods_and_checks": ["A model of a step in thermal atomic layer etching. Materials and reagents are varied systematically, so this pair needn't be a known or workable etch. A star marks what is bound to the surface. Each gas is the one written molecule, though some would condense or form dimers, as those of Al and Ga do strongly. Plane-wave PAW DFT on slabs in the DFT code, with no zero-point terms. A learned potential proposed the structures, r²SCAN+rVV10 converged them, and any other method is a single point on those. This sort missed our check against the temperatures at which chlorosilanes begin to exchange Cl for F on fluoride powders, which tests only an order. Over 14 cases, the path's highest point over the free reagent in r²SCAN+rVV10 put 16 of 22 like pairs (73%) in the measured order, where the mark was 75% and chance gives 50%. No other reagent or sort of surface was tested. Si(CH₃)₄, which doesn't react, lay above SiCl₄ on 5 of the 5 fluorides that have both values, where the mark was 5 of 6. No single step's measured barrier was found. RPBE has no dispersion term, so can put a state that dispersion binds, as it does a large adsorbed molecule, far too high. The methods' agreement is therefore also counted without it. A search with twice the effort and another seed led DFT to a highest saddle or a product over 0.1 eV lower in 8 of 28 repeated cases (by up to 1.19 eV), and to another sort of outcome in 3. On bare oxides alone, it found a lower one in 4 of 7. "], "members": [{"member": "ZnF₂(110)", "note": "F* + SiCl₂(CH₃)₂ → Cl* + SiFCl(CH₃)₂.", "r²SCAN+rVV10": -1.15, "HSE06-D3(BJ)": -1.05, "rev-vdW-DF2": -0.91, "RPBE": 0.13, "ωB97M-V": -1.06}, {"member": "ZnF₂(110) with one added ZnF₂ unit", "note": "F* + SiCl₂(CH₃)₂ → Cl* + SiFCl(CH₃)₂. Its own record lists a doubt.", "r²SCAN+rVV10": -1.05, "HSE06-D3(BJ)": -1.03, "rev-vdW-DF2": -0.94, "RPBE": -0.42, "ωB97M-V": -1.0}], "agreement": {"margin": 0.03, "all methods but RPBE": {"on_each_member's_sign": {"agree": 2, "disagree": 0}, "on_each_pair's_order": {"agree": 0, "disagree": 0, "too_close_to_tell": 1}}, "all methods": {"on_each_member's_sign": {"agree": 1, "disagree": 1}, "on_each_pair's_order": {"agree": 0, "disagree": 1}}, "HSE06-D3(BJ) against r²SCAN+rVV10": {"on_each_member's_sign": {"agree": 2, "disagree": 0}, "on_each_pair's_order": {"agree": 0, "disagree": 0, "too_close_to_tell": 1}, "mean_difference": 0.06, "mean_absolute_difference_as_percent_of_the_mean_size": 5.5, "mean_absolute_difference_in_changes_between_members_as_percent_of_their_mean_size": 80.0}, "rev-vdW-DF2 against r²SCAN+rVV10": {"on_each_member's_sign": {"agree": 2, "disagree": 0}, "on_each_pair's_order": {"agree": 0, "disagree": 0, "too_close_to_tell": 1}, "mean_difference": 0.175, "mean_absolute_difference_as_percent_of_the_mean_size": 15.9, "mean_absolute_difference_in_changes_between_members_as_percent_of_their_mean_size": 130.0}, "ωB97M-V against r²SCAN+rVV10": {"on_each_member's_sign": {"agree": 2, "disagree": 0}, "on_each_pair's_order": {"agree": 1, "disagree": 0}, "mean_difference": 0.07, "mean_absolute_difference_as_percent_of_the_mean_size": 6.4, "mean_absolute_difference_in_changes_between_members_as_percent_of_their_mean_size": 40.0}, "RPBE against r²SCAN+rVV10": {"on_each_member's_sign": {"agree": 1, "disagree": 1}, "on_each_pair's_order": {"agree": 0, "disagree": 1}, "mean_difference": 0.955, "mean_absolute_difference_as_percent_of_the_mean_size": 86.8, "mean_absolute_difference_in_changes_between_members_as_percent_of_their_mean_size": 650.0}}}, {"quantity": "the reaction energy, in eV", "methods_and_checks": ["A model of a step in thermal atomic layer etching. Materials and reagents are varied systematically, so this pair needn't be a known or workable etch. A star marks what is bound to the surface. Each gas is the one written molecule, though some would condense or form dimers, as those of Al and Ga do strongly. Plane-wave PAW DFT on slabs in the DFT code, with no zero-point terms. A learned potential proposed the structures, r²SCAN+rVV10 converged them, and any other method is a single point on those. This sort missed our check against the temperatures at which chlorosilanes begin to exchange Cl for F on fluoride powders, which tests only an order. Over 14 cases, the path's highest point over the free reagent in r²SCAN+rVV10 put 16 of 22 like pairs (73%) in the measured order, where the mark was 75% and chance gives 50%. No other reagent or sort of surface was tested. Si(CH₃)₄, which doesn't react, lay above SiCl₄ on 5 of the 5 fluorides that have both values, where the mark was 5 of 6. No single step's measured barrier was found. RPBE has no dispersion term, so can put a state that dispersion binds, as it does a large adsorbed molecule, far too high. The methods' agreement is therefore also counted without it. A search with twice the effort and another seed led DFT to a highest saddle or a product over 0.1 eV lower in 8 of 28 repeated cases (by up to 1.19 eV), and to another sort of outcome in 3. On bare oxides alone, it found a lower one in 4 of 7. "], "members": [{"member": "ZnF₂(110)", "note": "F* + SiCl₂(CH₃)₂ → Cl* + SiFCl(CH₃)₂.", "r²SCAN+rVV10": -0.73, "HSE06-D3(BJ)": -0.67, "rev-vdW-DF2": -0.71, "RPBE": -0.49, "ωB97M-V": -0.75}, {"member": "ZnF₂(110) with one added ZnF₂ unit", "note": "F* + SiCl₂(CH₃)₂ → Cl* + SiFCl(CH₃)₂. The surface after is in the lowest form that was found with the ligand on that atom, and not the path's own. r²SCAN+rVV10 chose that product, and in RPBE the path's own is lower. Its own record lists a doubt.", "r²SCAN+rVV10": -0.88, "rev-vdW-DF2": -0.86, "RPBE": -0.74, "HSE06-D3(BJ)": -0.9, "ωB97M-V": -0.88}], "agreement": {"margin": 0.03, "all methods but RPBE": {"on_each_member's_sign": {"agree": 2, "disagree": 0}, "on_each_pair's_order": {"agree": 1, "disagree": 0}}, "all methods": {"on_each_member's_sign": {"agree": 2, "disagree": 0}, "on_each_pair's_order": {"agree": 1, "disagree": 0}}, "HSE06-D3(BJ) against r²SCAN+rVV10": {"on_each_member's_sign": {"agree": 2, "disagree": 0}, "on_each_pair's_order": {"agree": 1, "disagree": 0}, "mean_difference": 0.02, "mean_absolute_difference_as_percent_of_the_mean_size": 5.0, "mean_absolute_difference_in_changes_between_members_as_percent_of_their_mean_size": 53.3}, "rev-vdW-DF2 against r²SCAN+rVV10": {"on_each_member's_sign": {"agree": 2, "disagree": 0}, "on_each_pair's_order": {"agree": 1, "disagree": 0}, "mean_difference": 0.02, "mean_absolute_difference_as_percent_of_the_mean_size": 2.5, "mean_absolute_difference_in_changes_between_members_as_percent_of_their_mean_size": 0.0}, "ωB97M-V against r²SCAN+rVV10": {"on_each_member's_sign": {"agree": 2, "disagree": 0}, "on_each_pair's_order": {"agree": 1, "disagree": 0}, "mean_difference": -0.01, "mean_absolute_difference_as_percent_of_the_mean_size": 1.2, "mean_absolute_difference_in_changes_between_members_as_percent_of_their_mean_size": 13.3}, "RPBE against r²SCAN+rVV10": {"on_each_member's_sign": {"agree": 2, "disagree": 0}, "on_each_pair's_order": {"agree": 1, "disagree": 0}, "mean_difference": 0.19, "mean_absolute_difference_as_percent_of_the_mean_size": 23.6, "mean_absolute_difference_in_changes_between_members_as_percent_of_their_mean_size": 66.7}}}]}